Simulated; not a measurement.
{"formula": "Sc4MgNi", "space_group": "F-43m", "property": "magnetic moments under pressure", "method": {"name": "r²SCAN, from cells of slightly less and more volume with the shape and atoms relaxed, at 0 K", "program": "dft", "known_error": "In our tests of r²SCAN on three strongly magnetic metals, the net moment's fall with pressure was within 12% of the measured one in two of them, but three times too small in YFe₂, and in 29 crystals whose d ln m/d ln V was 1 or more, another meta-GGA found no magnetic order in half, and typically differed by a factor of two in the rest."}, "caution": "The crystal's structure or ground state is in some doubt; see the notes after the results.", "structure": {"cell": {"a": 12.752}, "sites": [["Sc", "16e", 0.0956, 0.0956, 0.0956], ["Sc", "24f", 0.3139, 0, 0], ["Sc", "24g", 0.5641, 0.25, 0.25], ["Mg", "16e", 0.3311, 0.3311, 0.3311], ["Ni", "16e", 0.8918, 0.8918, 0.8918]], "relaxed_in": "r²SCAN", "starting_structure": "a calculated one from the Alexandria database"}, "values": {"log_moment_slope_with_log_volume": 0.81, "hydrostatic_bulk_modulus_GPa": 66.1}, "ground_state": {"method": "r²SCAN", "program": "dft", "energy_above_hull_meV_per_atom": 18, "magnetic_order": "ferromagnetic", "kind_of_order_is_decided_in_this_method": false}, "notes_on_the_results": {"notes": ["With 2% less and more volume (steps of 0.02 in ln V), and the shape and atoms relaxed, in the same magnetic order, the pressure changes by +1.37 and −1.27 GPa, which is a bulk modulus of 66.1 GPa.", "The integral of the spin density's size, which is 0.28 μB per atom, changes by −1.76% when squeezed and by +1.47% when stretched, so d ln m/d ln V is 0.81. The net moment changes by −0.024 and +0.020 μB per formula unit.", "The remaining notes are on the crystal's structure and ground state.", "The magnetic order is undecided, since the lowest states are too close to rank with confidence. DFT often gives a metal weak moments that the real one lacks, so this one's may not be real."]}, "run_times": {"this_property": ["r²SCAN relaxation in a fixed cell, 3 runs (24 atoms, 6×6×6 k-mesh, spin-polarised): from 67 s (4 steps) to 2.3 min (2 steps) on 16 vCPUs, summing to 4.7 min."]}}